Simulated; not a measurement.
{"formula": "Mg6ZnGa", "space_group": "I4/mmm", "property": "Bader charges", "method": {"name": "r²SCAN, with Bader's analysis of the density", "program": "our DFT code", "known_error": "In our tests on over 100 crystals, our DFT code's and VASP's mean charges of an element differed by 0.01 e in the median, and by about 0.3 e at most, in perchlorates, where our DFT code's match a calculation with all the electrons."}, "notes": ["Sites are numbered by element in the order of the structure's list, and are given only where an element's atoms differ by 0.05 e or more.", "A Bader charge is not an oxidation state: in a salt it's usually smaller, and in an alloy it also counts how the atoms share the space.", "Our own script averages the atoms' charges, and gives any maximum of the density on a bond between two like atoms of a non-metal or metalloid to those atoms.", "Electrons between the atoms, as in an electride, count as an atom's unless the density has a maximum there."], "structure": {"cell": {"a": 4.396, "c": 16.809}, "sites": [["Mg", "4e", 0, 0, 0.2491], ["Mg", "8g", 0, 0.5, 0.1104], ["Zn", "2a", 0, 0, 0], ["Ga", "2b", 0, 0, 0.5]], "relaxed_in": "r²SCAN", "starting_structure": "a calculated one from the Alexandria database"}, "values": {"mean_charges_e": {"Mg": 0.62, "Zn": -1.63, "Ga": -2.09}, "charges_of_unlike_sites_e": {"Mg1": -0.12, "Mg2": 0.99}, "mean_basin_volumes_Å3": {"Mg": 16.1, "Zn": 30.5, "Ga": 35.3}}, "ground_state": {"method": "r²SCAN", "program": "our DFT code", "energy_above_hull_meV_per_atom": 54, "magnetic_order": "none"}, "run_times": {"this_property": ["Our DFT code, r²SCAN single point with Bader charges (8 atoms, 512 k-points): 18 s on 4 vCPUs (AMD EPYC)."]}}